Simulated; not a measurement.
{"property": "adsorption energy", "adsorbate": "Si2H6", "adsorbate_name": "disilane", "adsorbate_formula": "H6Si2", "surface": "W(110), with half a layer of O in threefold hollows (2×1)", "series": ["Adsorption of Si2H6 on metals with adsorbed O, changing the metal, with its usual cover of O"], "definition": "The energy of the slab with one adsorbate, less those of the relaxed clean slab and the free adsorbate, so that a negative one means binding. It has no zero-point, thermal or spin–orbit term.", "method": "Plane-wave PAW DFT, with a dipole correction and Gaussian smearing of 0.2 eV, extrapolated to none. r²SCAN+rVV10 relaxed the slabs at a cutoff of 570 eV with a Γ-centred 3×3 mesh. rev-vdW-DF2, vdW-DF2 and RPBE each relaxed the lowest structure and its references again, with no search of its own (so a looser form may be lower in it) and with the slab scaled to its own lattice, at 510 eV (570 for vdW-DF2). The free adsorbate is in a box, at Γ with 0.01 eV of smearing. The DFT code's cutoffs are the middle of a smooth edge, and its single points have its search for lower electronic states. The slab's runs have no spin.", "slab": "The slab was cut from the bulk crystal, with 4 atomic layers. The lowest 2 are held at the bulk's places. Its cell has 64 W and 8 O, and one adsorbate on one side, which is 0.88 per nm².", "search": "The learned potential PET-MAD with D3 and another learned potential proposed poses from 240 starts and 48 further moves. DFT took a few steps in 13 trials, and went on to relax 9. The search was for the whole molecule, and didn't look for its reactions, whose products may lie much lower. Whichever whole structure was lowest was relaxed further, with a tolerance of 0.005 eV/Å, and 1 that then reacted was dropped, with any similar ones. Starts were put in contact, so a barrier may lie between the gas and a structure here.", "known_errors": "This sort of face wasn't checked against measurements. On others r²SCAN+rVV10 mostly bound small adsorbates too strongly, with mean errors of 23% for atoms, radicals and CO on bare metals, 31% for other molecules there and 41% on bare conducting compounds. Against the RPA on its own structures, on Cu, Ru, Mo and TiN, r²SCAN+rVV10 bound molecules more strongly by 0.42 eV on average (44%, in 38 cases), and atoms and radicals by 0.45 eV (12%, in 17). rev-vdW-DF2 did so by 21% and 13%. In 70 random cases, two searches that were at least as thorough as this one differed by over 0.05 eV in five (by up to 1.2 eV, or about 50%), and in a sixth only one of them found a minimum with the molecule whole. So a lower structure is missed in a few per cent or more. In 25 cases, 1.3 to 2 times the area moved the energy by 0.02 eV on average (1%), and 0.19 at most. On ten metallic faces two more held layers moved CO's and O's energies by 0.06 eV on average (2%), and by 0.13 at most.", "adsorption_energy_eV": {"r²SCAN+rVV10": -0.59, "rev-vdW-DF2": -0.51, "vdW-DF2": -0.36, "RPBE": -0.02}, "agreement": "The 4 functionals agree on the sign. They span 0.57 eV, or 97% of r²SCAN+rVV10's value.", "lower_product_from_another_start": {"about": "So in r²SCAN+rVV10 the whole adsorbate is at best metastable. The barrier to this wasn't calculated and may be high, and other products may lie lower.", "binding": "It is split into H5Si2 (bonded to the surface's W) and H (bonded to the surface's W). Within the adsorbate 1 Si–H bond opened.", "energy_from_the_same_zero_eV": {"r²SCAN+rVV10": -2.29, "rev-vdW-DF2": -1.98, "vdW-DF2": null, "RPBE": null}, "why_null": {"vdW-DF2": "It didn't keep this form in that functional. 2 of its Si are each bonded to 2 W of the surface; 2 of its H are each bonded to 1 W of the surface.", "RPBE": "It didn't keep this form in that functional. 1 of its Si is bonded to 3 W of the surface; 1 of its Si is bonded to 2 W of the surface; 2 of its H are each bonded to 1 W of the surface."}}, "in_r²SCAN+rVV10": {"geometry": {"about": "A bond here is a distance within 0.4 Å of the sum of two covalent radii, or 0.3 Å with H.", "binding": "1 of its H is bonded to 1 W of the surface; 1 of its Si is bonded to 1 W of the surface.", "bonds_to_the_surface": {"adsorbate H (which had bonds to 1 Si) to surface W (which had 1 O among its neighbours)": {"ang": [1.92], "bond_index_ICOBI": [0.19]}, "adsorbate Si (which had bonds to 3 H and 1 Si) to surface W (which had 1 O among its neighbours)": {"ang": [3.13], "bond_index_ICOBI": [0.12]}}, "height_of_its_lowest_Si_over_the_outermost_O_ang": 1.99, "its_most_changed_bonds_free_and_adsorbed_ang": {"Si–H": [[1.485, 1.583], [1.485, 1.476], [1.485, 1.479], [1.485, 1.486]], "Si–Si": [[2.335, 2.342]]}, "largest_move_in_the_slab_but_for_H_ang": {"O": 0.1}, "shortest_distance_to_its_periodic_images_ang": 6.71}, "parts_of_the_energy_eV": {"straining_the_slab": 0.12, "straining_the_adsorbate": 0.2, "joining_the_two_in_those_shapes": -0.91}, "rVV10's_term_within_the_whole_eV": -0.37, "bader_charges_e": {"warning": "Some basins in these runs were ill defined or lay off the nuclei, so these charges are less sure than usual.", "net_on_the_adsorbate's_atoms": 0.04, "at_its_closest_bonds_before_and_after": {"adsorbate H (which had bonds to 1 Si)": [-0.68, -0.68], "adsorbate Si (which had bonds to 3 H and 1 Si)": [2.05, 1.66], "surface W (which had 1 O among its neighbours)": [0.38, 0.45]}}, "dipole_of_the_free_adsorbate_debye": 0.0, "work_function_clean_and_covered_eV": [5.13, 4.61], "d_band_centre_of_the_clean_site_from_the_fermi_level_eV": {"W": -0.18}, "other_relaxed_structures": [{"binding": "1 of its H is bonded to 1 W of the surface.", "closest_bonds": ["adsorbate H (which had bonds to 1 Si) to surface W (which had 1 O among its neighbours), 1.93 Å"], "energy_from_the_same_zero_eV": -0.59}], "structure": {"about": "In Å, from the slab's nearest atom, with z along the outward normal.", "cell_ang": [[10.951, 0.0, 0.0], [-3.65, 10.325, 0.0], [0.0, 0.0, 29.0]], "adsorbate": ["Si -0.30 -0.23 3.10", "H 0.92 -1.05 3.10", "H -1.45 -1.00 3.64", "H -0.91 0.12 1.68", "Si -0.09 1.90 4.07", "H -0.30 1.74 5.54", "H -1.16 2.76 3.52", "H 1.24 2.48 3.81"], "nearest_atoms_of_the_slab": ["W 0.00 0.00 0.00", "W -2.63 -0.07 -0.05", "O 2.39 -1.73 1.12", "O 1.55 0.89 1.15", "O -3.09 -1.73 1.11", "O 0.55 3.44 1.11", "W -0.88 2.63 -0.10", "O -4.01 0.86 1.11", "W -1.69 -2.66 -0.03", "W 0.94 -2.54 -0.07", "W 2.87 -0.07 -0.03"]}}, "as_the_other_functionals_relaxed_it": {"rev-vdW-DF2": {"lattice_longer_by_percent": 0.3, "binding": "1 of its H is bonded to 1 W of the surface.", "bond_from_its_H_to_W_ang": 1.95}, "vdW-DF2": {"lattice_longer_by_percent": 2.7, "binding": "Its H is near enough to the surface's W for a long or partial bond.", "distance_from_its_H_to_W_ang": 2.34}, "RPBE": {"lattice_longer_by_percent": 1.1, "binding": "No atom of it is within bonding distance of the surface, and it has no ordinary hydrogen bond.", "distance_from_its_Si_to_O_ang": 4.37}}, "orbital_levels_from_the_vacuum_eV": {"about": "An empty level within 1.2 eV of the vacuum is left out.", "r²SCAN+rVV10": {"free_adsorbate": {"highest_filled": -7.5}}}, "runs_below": "They are those on the slab with its adsorbate, and any that ran out of memory. The references' had like inputs, and are left out with their warnings. The first steps were stopped after six on purpose, which the DFT code can call a failure.", "run_times": ["relaxations with a learned potential, and not DFT (80 atoms): 17 s on one shared H100.", "search for poses with the learned potential PET-MAD-S 1.6.0 and D3 (80 atoms): 1,083 s on 16 vCPUs (AMD EPYC).", "r²SCAN+rVV10 first steps from several poses in the DFT code, 4 runs (80 atoms): 1,475 to 3,568 s each on 8 vCPUs (AMD EPYC, Intel Xeon).", "r²SCAN+rVV10 relaxation, 11 runs (80 atoms): 156 to 1,778 s each on 8 vCPUs (AMD EPYC, Intel Xeon).", "r²SCAN+rVV10 single point, 6 runs (80 atoms): 171 to 476 s each on 16 vCPUs (AMD EPYC, Intel Xeon).", "run in the DFT code that needed more memory: 581 s on 8 vCPUs (Intel Xeon).", "rev-vdW-DF2 relaxation, 2 runs (80 atoms): 245 to 314 s each on 8 vCPUs (AMD EPYC).", "rev-vdW-DF2 single point, 2 runs (80 atoms): 68 to 70 s each on 16 vCPUs (AMD EPYC).", "vdW-DF2 relaxation, 2 runs (80 atoms): 400 to 648 s each on 8 vCPUs (AMD EPYC).", "vdW-DF2 single point, 2 runs (80 atoms): 75 s each on 16 vCPUs (AMD EPYC).", "RPBE relaxation, 2 runs (80 atoms): 306 to 1,163 s each on 8 vCPUs (AMD EPYC).", "RPBE single point, 2 runs (80 atoms): 52 to 240 s each on 16 vCPUs (AMD EPYC, Intel Xeon)."]}